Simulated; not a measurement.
{"formula": "MgHgS2", "space_group": "Cm", "property": "surface energy and band edges", "of": {"face": "(0 1 0)", "termination": "MgHgS2, with MgHgS2 at 2.06 Å beneath it as cut"}, "method": {"name": "r²SCAN on a slab, with HSE06 for the band edges that are marked so", "program": "dft", "known_error": "In our tests on ten faces, ionisation energies were on average 0.4 eV off in HSE06 and 0.8 in r²SCAN, and up to 1.1 and 1.7 too low (MgO), and seven faces' affinities 0.3 and 0.4 eV off on average, and up to 0.9 and 1.2; the surface energy is untested."}, "notes": ["The slab is bare and stoichiometric. A learned potential (PET-OMat) chose its cut and starting positions, from which r²SCAN relaxed it, with its middle held. A reconstruction may have been missed.", "The values leave out spin–orbit coupling.", "The remaining notes are on the crystal's structure and ground state.", "The gap in r²SCAN is typically 20 to 30% too narrow, by our tests."], "values": {"surface_energy_J_per_m2": 0.41, "ionisation_energy_eV": 6.05, "electron_affinity_eV": 4.57, "ionisation_energy_hse06_eV": 6.41, "electron_affinity_hse06_eV": 4.37, "gap_at_face_eV": 1.48, "tensile_surface_stress_averaged_over_directions_N_per_m": 0.1, "outer_atoms_move_out_from_slab_middle_A": {"S": {"least": 0.02, "greatest": 0.19}, "Mg": -0.45, "Hg": {"least": -0.43, "greatest": -0.33}}}, "structure": {"cell": {"a": 15.081, "b": 4.116, "c": 7.058, "beta": 117.5}, "sites": [["Mg", "2a", 0, 0, 0], ["Mg", "2a", 0.255, 0, 0.5928], ["Hg", "2a", 0.5037, 0, 0.4975], ["Hg", "2a", 0.748, 0, 0.0805], ["S", "2a", 0.0712, 0, 0.3911], ["S", "2a", 0.313, 0, 0.3206], ["S", "2a", 0.5568, 0, 0.9], ["S", "2a", 0.8156, 0, 0.8062]], "relaxed_in": "r²SCAN", "starting_structure": "a calculated one from the Alexandria database", "slab": {"atoms": 64, "thickness_A": 16.5, "surface_cell": {"a": 7.06, "b": 13.38, "gamma": 89.6}}}, "ground_state": {"method": "r²SCAN", "program": "dft", "energy_above_hull_meV_per_atom": 36, "magnetic_order": "none"}, "notes_on_the_results": {"notes": ["The cut breaks 4.2 Hg–S (2.56 Å) and 4.2 Mg–S (2.45 to 2.46 Å) bonds per nm², for the two new faces together."]}, "run_times": {"this_property": ["The learned potential PET-OMat, first guess at the structure, which DFT may not use (8 atoms): 10 s on 4 vCPUs (AMD EPYC).", "The learned potential PET-OMat, screening and relaxations of candidate slabs, 5 runs (at most 128 atoms): from 34 s (1 face) to 5.4 min (14 faces) on 16 vCPUs, summing to 9.2 min.", "r²SCAN relaxation in a fixed cell, 6 runs (cell with vacuum): from 26 s (40 atoms, 4 k-points, 6 steps) to 40 s (40 atoms, 6 k-points, 7 steps) on 16 vCPUs, summing to 3.2 min.", "r²SCAN single point, 16 runs: from 13 s (40 atoms, 6 k-points, cell with vacuum) to 2.7 min (48 atoms, 56 k-points, cell with vacuum) on 16 vCPUs, summing to 16 min.", "r²SCAN single point, 8 runs: from 9 s (8 atoms, 72 k-points) to 47 s (24 atoms, 10 k-points, cell with vacuum) on 4 vCPUs (Intel Xeon), summing to 4.1 min.", "r²SCAN single point with band energies, 3 runs (cell with vacuum): from 67 s (64 atoms, 6 k-points, bands at 17 k-points) to 86 s (64 atoms, 9 k-points, bands at 14 k-points) on 16 vCPUs, summing to 3.8 min.", "r²SCAN single point with band energies, 2 runs (8 atoms, bands at 1 k-point): 10 s (45 k-points) and 20 s (80 k-points) on 4 vCPUs (Intel Xeon).", "HSE06 single point, 4 runs: from 21 s (24 atoms, 3 k-points, cell with vacuum) to 54 s (40 atoms, 4 k-points, cell with vacuum) on 16 vCPUs, summing to 2.1 min.", "Together these used 9.3 vCPU-hours.", "These runs were for 6 cuts of its faces together."]}}